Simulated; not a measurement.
{"formula": "La2CoRhO6", "space_group": "C2/m", "property": "Bader charges", "method": {"name": "r²SCAN+U (U = 2.3 eV on Co), with Bader's analysis of the density", "program": "our DFT code", "known_error": "In our tests on over 100 crystals, our DFT code's and VASP's mean charges of an element differed by 0.01 e in the median, and by about 0.3 e at most, in perchlorates, where our DFT code's match a calculation with all the electrons."}, "notes": ["A Bader charge is not an oxidation state: in a salt it's usually smaller, and in an alloy it also counts how the atoms share the space.", "Our own script averages the atoms' charges, and gives any maximum of the density on a bond between two like atoms of a non-metal or metalloid to those atoms.", "Electrons between the atoms, as in an electride, count as an atom's unless the density has a maximum there.", "The remaining notes are on the crystal's structure and ground state.", "r²SCAN+U can choose the wrong magnetic order, or give one to a crystal that really has none.", "With a U, an order of the d orbitals can distort a crystal far more than it really does."], "caution": "The crystal's structure or ground state is in some doubt; see the notes after the results.", "values": {"mean_charges_e": {"La": 2.15, "Co": 1.46, "Rh": 1.55, "O": -1.22}, "mean_basin_volumes_Å3": {"La": 17.7, "Co": 8.2, "Rh": 10.6, "O": 11.5}}, "structure": {"cell": {"a": 9.662, "b": 5.517, "c": 5.629, "beta": 124.7}, "sites": [["La", "4i", 0.2484, 0, 0.7396], ["Co", "2a", 0, 0, 0], ["Rh", "2d", 0, 0.5, 0.5], ["O", "4i", 0.2513, 0, 0.1607], ["O", "8j", 0.0515, 0.2513, 0.308]], "relaxed_in": "r²SCAN+U (U = 2.3 eV on Co)", "starting_structure": "a calculated one from the Alexandria database"}, "ground_state": {"method": "r²SCAN+U", "program": "our DFT code", "energy_above_hull_meV_per_atom": 10, "magnetic_order": "ferromagnetic", "kind_of_order_is_decided_in_this_method": false}, "notes_on_the_results": {"notes": ["The remaining notes are on the crystal's structure and ground state.", "The crystal's relaxation began in space group R-3 with 10 atoms in the primitive cell, and didn't keep that symmetry.", "The crystal lies 10 meV per atom above another structure of this formula, one built by analogy with a form of Nd₂NiCoO₆, in space group P2_1/c.", "The magnetic order is undecided, since the lowest states are too close to rank with confidence.", "The crystal comes out as a metal with its U, which suits insulators: a U favours moments, and an order of charges or orbitals that would open a gap can be missed.", "The ground state leaves out spin–orbit coupling, which is strong on Rh, and can change or remove the moments, and with them the order and any gap."]}, "run_times": {"this_property": ["Our DFT code, r²SCAN+U single point with Bader charges (40 atoms, 200 k-points, spin-polarised): 9.0 min on 32 vCPUs (Intel Xeon)."]}}